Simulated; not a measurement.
{"formula": "CuAs2O4", "space_group": "P4_2/mbc", "property": "the electronic and static permittivities, Born charges and optical vibrations at Γ", "method": {"name": "the dielectric response, starting from the crystal as relaxed in PBE+D3", "program": "our DFT code", "run_in": "PBE+D3", "as_run": ["Our DFT code calculated the response to a field and the vibrations at Γ by perturbation theory in PBE+D3, for the relaxed crystal, in its magnetic order and averaged over that order's domains."], "by_quantity": ["birefringence: PBE+D3, of the electrons alone, at long wavelengths; in size", "refractive index: PBE+D3, of the electrons alone, at long wavelengths"], "in_general": "Perturbation theory gives the electronic permittivity and, except in most magnets, the Born charges. Where it can't take the ground state's functional, another stands in. Harmonic vibrations give the ions' part. Against measurements, r²SCAN's electronic permittivity was typically 5% off (HSE06's 2%), at worst 31% high or 66% low, and the top frequency 3%. Across 120 crystals, r²SCAN's static permittivity was typically 4% off below 20, and 21% above. Our DFT code gives the electrons' response and force constants. A repeat uses VASP. Our own scripts take slopes where runs give only forces or Berry phases, impose symmetry and sum rules, find the modes, and apply Gonze and Lee's formulas.", "caveats": ["In our tests r²SCAN's ε∞ was 7% above measurement in GaAs, but 29% in Cu₂O, whose band edge has d states."]}, "notes": ["Our DFT code calculated the response to a field and the vibrations at Γ by perturbation theory in PBE+D3, for the relaxed crystal, in its magnetic order and averaged over that order's domains."], "caution": "Some of these results are doubtful; see the notes after them.", "structure": {"cell": {"a": 8.698, "c": 5.612}, "sites": [["Cu", "4d", 0, 0.5, 0.25], ["As", "8h", 0.1586, 0.2025, 0], ["O", "8g", 0.2034, 0.7034, 0.25], ["O", "8h", 0.1236, 0.4055, 0]], "relaxed_in": "PBE+D3", "starting_structure": "a measured one from the Crystallography Open Database"}, "values": {"electronic_permittivity": 4.78, "static_permittivity": 8.9, "refractive_index": 2.186, "birefringence": 0.353, "lowest_optical_vibration_at_Γ_in_cm⁻¹": -4, "highest_vibration_at_Γ_without_the_longitudinal_shift_in_cm⁻¹": 741, "highest_vibration_at_Γ_with_the_longitudinal_shift_in_cm⁻¹": 741}, "notes_on_the_results": {"notes": ["Electronic permittivity ε∞, with the ions held: 4.25 in the plane of a and b and 5.83 along c, with a mean of 4.78. Well below the gap and above the vibrations, the mean gives a refractive index of 2.186, and the birefringence is 0.353, with the higher index for a field along c. In PBE+D3, whose gaps are usually too narrow, the least direct gap is only 0.98 eV, so the index and the figures that follow from it may be too large. In our tests r²SCAN's ε∞ was 7% above measurement in GaAs, but 29% in Cu₂O, whose band edge has d states.", "Born charges in e, as means over directions: Cu +1.95 (principal values +1.74, +1.88 and +2.24), As +2.76 (principal values +1.53, +3.00 and +3.74), O1 −2.05 (principal values −3.96, −1.63 and −0.57), O2 −1.68 (principal values −2.73, −1.41 and −0.90).", "Static permittivity, with the ions free and the cell held: 7.13 in the plane of a and b and 12.4 along c, with a mean of 8.87. Of the 4.09 that the ions add to the mean, 1.87 comes from the vibration at 452 cm⁻¹ (kinetic energy 85% O and 14% As), 0.36 from that at 477 cm⁻¹ (77% O and 21% As) and 0.35 from that at 353 cm⁻¹ (83% O and 16% As). No mean frequency of the polar vibrations is given, since the lowest vibration came out imaginary.", "Optical vibrations at Γ, without the longitudinal shift, run from 4i to 741 cm⁻¹, and number 81. The lowest one's kinetic energy is 74% O, 16% Cu and 10% As, and the highest one's 90% O. With the field that a long polar wave brings, the polar vibrations reach 725 cm⁻¹ at most, so the highest frequency is still the 741 of one that isn't polar.", "The lowest frequency is too near zero to tell whether the crystal would distort, since for such a vibration a real one under 29 cm⁻¹ can't be told from an imaginary one.", "By site, the lowest vibration's kinetic energy is 65% O1, 16% Cu and 10% As."], "on_the_method": {"caveats": ["In PBE+D3, whose gaps are usually too narrow, the least direct gap is only 0.98 eV, so the index and the figures that follow from it may be too large.", "No mean frequency of the polar vibrations is given, since the lowest vibration came out imaginary.", "The lowest frequency is too near zero to tell whether the crystal would distort, since for such a vibration a real one under 29 cm⁻¹ can't be told from an imaginary one."]}}, "run_times": {"this_calculation": ["Our DFT code, PBE+D3 DFPT Γ-point phonons, permittivity and Born charges with their ground state (56 atoms, 36 k-points, 4×4×4 k-mesh for the field's response in a reduced basis, spin-polarised): 1.9 h on 32 vCPUs (AMD EPYC)."]}}